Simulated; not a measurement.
{"formula": "Zr4MnBi2", "space_group": "I4/mcm", "property": "vacancy", "of": {"defect": "Bi vacancy", "charge": 0}, "method": {"name": "r²SCAN supercell, relaxed in a fixed cell", "program": "dft", "known_error": "In 25 pure metals the vacancy's energy was 0.3 eV from the measured one on average and up to 1.1 eV off; no alloy or metallic compound was checked, and of magnetic compounds only two oxides, whose O vacancies were 0.3 and 0.9 eV too high."}, "notes": ["It is in an antiferromagnetic supercell of 56 atoms that repeats every 10.7 Å.", "In the compound the chemical potential of Bi is at most its element's, and wherever it is lower, the vacancy costs less by as much.", "The values leave out spin–orbit coupling.", "The remaining notes are on the crystal's structure and ground state.", "r²SCAN can give a metal moments that are too large, or that the real one lacks, and can choose the wrong order."], "structure": {"cell": {"a": 11.17, "c": 5.363}, "sites": [["Zr", "16k", 0.0816, 0.1988, 0], ["Mn", "4a", 0, 0, 0.25], ["Bi", "8h", 0.1419, 0.6419, 0]], "relaxed_in": "r²SCAN", "starting_structure": "a calculated one, made by putting other elements into a structure from the Materials Project or the Crystallography Open Database and relaxing it with the learned potential PET-OMat"}, "values": {"formation_energy_with_its_atom_put_in_its_element_eV": 3.39, "the_same_with_no_atom_moved_eV": 3.47, "element_as": "rhombohedral Bi (space group R-3m)", "change_of_net_moment_muB": 0.0}, "ground_state": {"method": "r²SCAN", "program": "dft", "energy_above_hull_meV_per_atom": 0, "magnetic_order": "antiferromagnetic"}, "notes_on_the_results": {"notes": ["Relaxing moves the nearest atoms: 8 Zr by 0.01 Å outwards on average.", "A learned potential (PET-OMat) gave DFT its first guess, and found no other low minimum by pushing the atoms around this vacancy."]}, "run_times": {"this_property": ["The learned potential PET-OMat, relaxations of a supercell with a vacancy (55 atoms, 1 defect position): 37 s on 16 vCPUs (AMD EPYC).", "r²SCAN relaxation in a fixed cell, 2 runs (3×3×3 k-mesh, spin-polarised): 3.1 min (56 atoms, 4 steps) and 4.2 min (55 atoms, 5 steps) on 16 vCPUs (AMD EPYC).", "r²SCAN single point, 4 runs (spin-polarised): from 13 s (28 atoms, 54 k-points) to 9.9 min (55 atoms, 108 k-points) on 16 vCPUs (AMD EPYC), summing to 14 min.", "Together these used 5.8 vCPU-hours.", "Its runs, timed or not, include those on the perfect crystal, but not any shared ones behind its element's energy."]}}